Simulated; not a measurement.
{"formula": "IrTe7Cl7", "space_group": "P-1", "property": "Mössbauer parameters", "of": {"nucleus": "193Ir"}, "method": {"name": "r²SCAN+rVV10", "program": "dft", "known_error": "These runs use's own PAW data, which differ from the ground state's."}, "notes": ["Spin–orbit coupling is left out, which can move the gradients at and beside Ir and Te. In our tests it moved some heavy elements' by next to nothing, and Bi's in Bi₂Se₃ by over half.", "The remaining notes are on the crystal's structure and ground state.", "With spin–orbit coupling a gap in r²SCAN+rVV10 is usually too narrow, so it needn't be nearer the real one than the gap without."], "caution": "The crystal's structure or ground state is in some doubt; see the notes after the results.", "values": {"sites": {"Ir": {"isomer_shift_mm_per_s": -0.57, "quadrupole_splitting_mm_per_s": -0.67, "Vzz_1e21_V_per_m2": -4.16, "asymmetry": 0.47, "Vzz_axis": "at 34° to its shortest bond (to Te)"}}}, "structure": {"cell": {"a": 9.197, "b": 10.013, "c": 11.305, "alpha": 69.13, "beta": 67.23, "gamma": 66.54}, "sites": [["Ir", "2i", 0.0751, 0.1499, 0.3379], ["Te", "2i", 0.0459, 0.6522, 0.5172], ["Te", "2i", 0.0575, 0.6528, 0.8472], ["Te", "2i", 0.0705, 0.1572, 0.7007], ["Te", "2i", 0.1977, 0.9433, 0.5339], ["Te", "2i", 0.2138, 0.9405, 0.197], ["Te", "2i", 0.3466, 0.2371, 0.2236], ["Te", "2i", 0.356, 0.6957, 0.3812], ["Cl", "2i", 0.0149, 0.1549, 0.0222], ["Cl", "2i", 0.1968, 0.5163, 0.183], ["Cl", "2i", 0.2145, 0.4474, 0.715], ["Cl", "2i", 0.327, 0.6702, 0.7891], ["Cl", "2i", 0.3366, 0.263, 0.4621], ["Cl", "2i", 0.3527, 0.2591, -0.0029], ["Cl", "2i", 0.4557, 0.0376, 0.7713]], "relaxed_in": "r²SCAN+rVV10", "starting_structure": "a calculated one from the Materials Project"}, "ground_state": {"method": "r²SCAN+rVV10", "program": "dft", "energy_above_hull_meV_per_atom": 0, "magnetic_order": "none"}, "notes_on_the_results": {"notes": ["The parameters are for atoms at rest. Velocities are for the γ ray of 73 keV. The splitting has the sign of eQVzz, for the ground level's tabulated quadrupole moment Q of +751 mb (Stone, IAEA, INDC(NDS)-0833, 2021).", "By Löwdin's projections in the DFT code, Ir's d orbitals hold 8.13 electrons, and dxy + dx²−y² − (dxz + dyz)/2 − dz² is 0.00, with z along the axis of Vzz. These counts move charge from anions to cations, so they compare only between sites with like neighbours, and to about 0.03 electron. A positive imbalance makes Vzz more positive, but uneven p orbitals, which aren't counted, often outweigh it.", "The isomer shift is against Ir metal, from the density at the nucleus by a straight line that is fitted to the measured shifts of 7 sites. So few sites make the known error itself unsure, and five of them are complex ions, which we calculated in salts of our own choice.", "The remaining notes are on the crystal's structure and ground state.", "The ground state's band edges weren't searched for again with spin–orbit coupling, so its gap with that may be too wide.", "In our tests on crystals of molecules, so narrow a gap in r²SCAN+rVV10 was typically 25 to 40% narrower than HSE06's."]}, "run_times": {"this_property": ["r²SCAN+rVV10 single point with electric field gradients (30 atoms, 48 k-points): 4.0 min on 4 vCPUs (Intel Xeon).", "r²SCAN+rVV10 single point (30 atoms, 48 k-points): 1.7 min on 16 vCPUs (Intel Xeon).", "Together these used 43 vCPU-minutes."]}}